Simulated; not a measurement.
{"formula": "CsSb2S4", "space_group": "P-1", "property": "Seebeck coefficient against doping and temperature", "of": {"carriers": "holes"}, "method": {"name": "Boltzmann equation at a constant relaxation time, on HSE06's bands with spin–orbit coupling, as our own script fitted them to its levels and r²SCAN's", "program": "The DFT code and BoltzTraP2 26.3.1", "known_error": "In our only tests with gaps over 1 eV in r²SCAN, on three oxides and TiCoSb, whose gaps reach 2.2 eV, it fell short of all 14 measured coefficients, typically by a third. Our checks add no k-points between the lines that a note describes, so a value can occasionally be off by several times what they show, above all where many bands cross near an edge, as in a supercell."}, "notes": ["Each mass is that of one parabolic band with as many holes and the same conductivity or Seebeck coefficient.", "The values without an axis are for grains of all orientations side by side. In so low a symmetry the axes are the conductivity's principal ones, which are found anew at each doping and temperature.", "While one sign of carrier conducts, the coefficient depends on how the relaxation time changes with energy, and not on its length. The second set of values has scattering in proportion to the density of states, which in doped crystals missed measurements by more, nearly always falling short, and sometimes had the wrong sign.", "Doping only moves the Fermi level in the static crystal's bands, which is crude at 10²¹ per cm³. Phonon drag and polarons are left out, and whether the crystal can be so doped or so heated isn't calculated.", "The remaining notes are on the crystal's structure and ground state.", "The gap in r²SCAN+rVV10 is typically 20 to 30% too narrow, by our tests."], "values": {"net_doping_per_cm3": [1e+18, 1e+19, 1e+20, 1e+21], "seebeck_coefficient_microvolt_per_K": {"300 K": [540, 344, 166, 55], "600 K": [649, 451, 260, 94], "900 K": [702, 503, 308, 124]}, "seebeck_coefficient_with_scattering_by_density_of_states_microvolt_per_K": {"300 K": [485, 288, 104, 27], "600 K": [571, 373, 182, 47], "900 K": [629, 431, 237, 72]}, "seebeck_coefficient_by_axis_microvolt_per_K": {"best conducting": {"300 K": [532, 336, 161, 70], "600 K": [661, 464, 276, 105], "900 K": [715, 516, 320, 128]}, "second": {"300 K": [547, 350, 170, 35], "600 K": [632, 433, 238, 73], "900 K": [679, 481, 285, 109]}, "third": {"300 K": [548, 352, 173, 41], "600 K": [650, 452, 259, 92], "900 K": [705, 507, 312, 136]}}, "conductivity_over_relaxation_time_1e18_per_ohm_m_s": {"300 K": [0.024, 0.24, 2.3, 20], "600 K": [0.022, 0.22, 2.1, 17], "900 K": [0.018, 0.18, 1.8, 15]}, "conductivity_over_relaxation_time_by_axis_1e18_per_ohm_m_s": {"best conducting": {"300 K": [0.034, 0.33, 3.2, 33], "600 K": [0.03, 0.3, 3.0, 29], "900 K": [0.028, 0.28, 2.8, 25]}, "second": {"300 K": [0.025, 0.25, 2.6, 17], "600 K": [0.023, 0.23, 2.2, 14], "900 K": [0.018, 0.18, 1.7, 12]}, "third": {"300 K": [0.012, 0.12, 1.2, 9.7], "600 K": [0.011, 0.11, 1.1, 8.6], "900 K": [0.0097, 0.097, 0.95, 7.8]}}, "undoped_seebeck_coefficient_microvolt_per_K": {"900 K": -417}, "undoped_seebeck_coefficient_with_scattering_by_density_of_states_microvolt_per_K": {"900 K": -788}, "undoped_seebeck_coefficient_by_axis_microvolt_per_K": {"best conducting": {"900 K": -819}, "second": {"900 K": 395}, "third": {"900 K": 53}}, "undoped_conductivity_over_relaxation_time_1e18_per_ohm_m_s": {"900 K": 5.2e-05}, "undoped_conductivity_over_relaxation_time_by_axis_1e18_per_ohm_m_s": {"best conducting": {"900 K": 9.9e-05}, "second": {"900 K": 3.8e-05}, "third": {"900 K": 2e-05}}, "undoped_carriers_of_each_sign_per_cm3": {"900 K": 900000000000000.0}, "fermi_level_below_the_valence_band_top_eV": {"300 K": [-0.1, -0.03, 0.04, 0.19], "600 K": [-0.25, -0.13, -0.01, 0.18], "900 K": [-0.44, -0.26, -0.08, 0.15]}, "conductivity_mass_in_electron_masses": {"300 K": [1.2, 1.2, 1.2, 1.4], "600 K": [1.3, 1.3, 1.3, 1.6], "900 K": [1.5, 1.5, 1.6, 1.9]}, "seebeck_mass_in_electron_masses": {"300 K": [1.4, 1.4, 1.5, 1.9], "600 K": [1.7, 1.7, 1.7, 1.7], "900 K": [1.7, 1.7, 1.7, 1.6]}, "highest_power_factor_over_relaxation_time_1e10_W_per_m_K2_s": {"300 K": 8.8, "600 K": 20, "900 K": 26}, "doping_at_that_power_factor_per_cm3": {"300 K": 4e+20, "600 K": 4e+20, "900 K": 5e+20}, "seebeck_coefficient_at_that_power_factor_microvolt_per_K": {"300 K": 94, "600 K": 155, "900 K": 174}, "with_a_coefficient_of_at_least_100_microvolt_per_K": {"highest_power_factor_over_relaxation_time_1e10_W_per_m_K2_s": {"300 K": 8.8}, "doping_at_that_power_factor_per_cm3": {"300 K": 4e+20}, "seebeck_coefficient_at_that_power_factor_microvolt_per_K": {"300 K": 101}}, "gap_of_these_bands_eV": 1.91}, "structure": {"cell": {"a": 6.383, "b": 6.738, "c": 9.598, "alpha": 80.46, "beta": 88.55, "gamma": 75.43}, "sites": [["Cs", "2i", 0.177, 0.1653, 0.0667], ["Sb", "2i", 0.1612, 0.1842, 0.5468], ["Sb", "2i", 0.4195, 0.5952, 0.6763], ["S", "2i", 0.0863, 0.4779, 0.7154], ["S", "2i", 0.2068, 0.8445, 0.4072], ["S", "2i", 0.3142, 0.928, 0.7644], ["S", "2i", 0.4084, 0.577, 0.0759]], "relaxed_in": "r²SCAN+rVV10", "starting_structure": "a calculated one from the Materials Project"}, "ground_state": {"method": "r²SCAN+rVV10", "program": "dft", "energy_above_hull_meV_per_atom": 0, "magnetic_order": "none"}, "notes_on_the_results": {"notes": ["The bands are r²SCAN's, corrected by a fit to HSE06's own levels at 37 k-points. Near the edges the fit misses a point that is left out of it by about 7 meV, on average.", "The bands have a gap of 1.91 eV, against a gap of 1.46 eV in r²SCAN with spin–orbit coupling.", "Within 0.3 eV of their top, the valence bands have maxima at the zone-boundary point k = (0, 0, 0.5) (one valley) and at a point near k = (0.52, 0.15, 0.38) (2 valleys, 0.11 eV lower). Here k is in the reciprocal axes of the conventional cell. Valleys with a barrier of under 15 meV between them count as one. Where two bands cross, the interpolation can make the crossing look like a valley.", "The sums count the calculated bands' states within 1.2 eV of the band edges, with BoltzTraP2's limit on the Fermi function's argument (fd._FD_XMAX) set to 60. For the second set, our script finds the mean squared velocity at each energy in bins of 0.005 meV, on up to eight randomly shifted k-meshes.", "BoltzTraP2 interpolated the bands from 1,101 k-points that symmetry leaves distinct, and misses further points near the edges by about 1 meV. The crystal's lattice planes lie up to 9.5 Å apart, so each k-point near a band edge was put on a line of 12 across the zone, at right angles to those planes. As a check, the sums were repeated with lines of half as many, and with a Fourier series that is smoother from one line to the next, each time with other random shifts. That changes the given tables of Seebeck coefficients and conductivities by 5% or less, with a coefficient's size taken as at least 86 μV/K and at most 500.", "The undoped values hang on the gap, and the coefficient above all on the assumption that electrons and holes have the same relaxation time. At 900 K they hold only for a perfect crystal, since a real one's defects can outnumber so few carriers. At 300 and 600 K so few carriers cross the gap that they aren't given.", "The highest power factor is sought among the dopings of 10¹⁷ to 10²¹ per cm³ that give the coefficient the carriers' own sign, and leave the Fermi level within 0.5 eV of the gap. At 300 K its coefficient is under 100 μV/K in size, so the carriers' own conduction of heat would leave a poor thermoelectric."]}, "run_times": {"this_property": ["r²SCAN single point (14 atoms, 24 k-points): 10 s on 4 vCPUs (AMD EPYC).", "r²SCAN single point (14 atoms, 120 k-points): 11 s on 16 vCPUs (AMD EPYC).", "r²SCAN single point with band energies, 2 runs (14 atoms, 24 k-points): 11 s (bands at 44 k-points) and 16 s (bands at 115 k-points) on 16 vCPUs (AMD EPYC).", "r²SCAN single point with band energies, 2 runs (14 atoms, 24 k-points, bands at 15 k-points): 13 to 15 s each on 4 vCPUs (AMD EPYC).", "r²SCAN+SOC single point with band energies, 7 runs (14 atoms, 24 k-points): from 13 s (bands at 7 k-points) to 55 s (bands at 61 k-points) on 16 vCPUs, summing to 4.2 min.", "Gaussian-process model of a hybrid's correction to the bands, 3 runs: 2 s each on 4 vCPUs (AMD EPYC), summing to 6 s.", "HSE06+SOC single point with band energies, 2 runs (14 atoms, 12 k-points, light settings): 2.1 min (bands at 12 k-points) and 2.2 min (bands at 18 k-points) on 16 vCPUs (AMD EPYC).", "r²SCAN+SOC single point with band energies, 7 runs (14 atoms, 24 k-points): from 44 s to 87 s (both of those: bands at 101 k-points) on 16 vCPUs (Intel Xeon), summing to 8.9 min.", "BoltzTraP2, band interpolation and Boltzmann transport, 3 runs (14 atoms, 9 bands): from 19 s to 21 s (both of those: 1,101 irreducible k-points) on 4 vCPUs (AMD EPYC), summing to 60 s.", "BoltzTraP2, band interpolation and search for valleys (14 atoms, 9 bands, 397 irreducible k-points): 5 s on 4 vCPUs (AMD EPYC).", "Together these used 4.9 vCPU-hours."]}}